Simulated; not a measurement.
{"formula": "Ag2MgGeO4", "space_group": "I-4", "property": "surface energy and band edges", "of": {"face": "(1 0 1)", "terminations": ["half a plane of Ag, with O at 0.96 Å beneath it as cut", "half a plane of Ag, with O at 0.65 Å beneath it as cut"]}, "method": {"name": "r²SCAN on a slab", "program": "dft"}, "notes": ["The cut leaves half of one plane on each side, and a face that ends in a whole plane can have very different values.", "The cut breaks 11.9 Ag–O (2.37 to 2.40 Å) and 4.0 Mg–O (1.95 Å) bonds per nm², for the two new faces together.", "The slab's two sides differ, so its energy and stress are their means, and any pair of numbers is in the order of the terminations.", "The slab is bare and stoichiometric. A learned potential (PET-OMat) chose its cut.", "The remaining notes are on the crystal's structure and ground state.", "r²SCAN puts Cu's and Ag's filled d levels too high, so such a compound's gap is typically 0.8 to 1.5 eV too narrow, and can close."], "caution": "Some of these results are doubtful; see the notes after them.", "structure": {"cell": {"a": 5.054, "c": 8.599}, "sites": [["Ag", "2a", 0, 0, 0], ["Ag", "2c", 0, 0.5, 0.25], ["Mg", "2b", 0, 0, 0.5], ["Ge", "2d", 0, 0.5, 0.75], ["O", "8g", 0.1624, 0.2665, 0.6324]], "relaxed_in": "r²SCAN", "starting_structure": "a calculated one from the Alexandria database", "slab": {"atoms": 80, "thickness_A": 21.8, "surface_cell": {"a": 5.05, "b": 9.97, "gamma": 90.0}}}, "values": {"mean_surface_energy_J_per_m2": null, "ionisation_energy_eV": null, "electron_affinity_eV": null}, "ground_state": {"method": "r²SCAN", "program": "dft", "energy_above_hull_meV_per_atom": 42, "magnetic_order": "none"}, "notes_on_the_results": {"notes": ["As cut, the slab has an electric field inside, from a polar cut or from charge that passes between its sides, and it wasn't relaxed. Another termination of this face needn't have one. Such a field tilts a slab's levels, and makes its energy depend on its thickness. So its figures are unreliable, and none is given as a value."], "on_the_method": {"known_error": "None applies, since it gives no value."}}, "run_times": {"this_property": ["The learned potential PET-OMat, first guess at the structure, which DFT may not use (8 atoms): 7 s on 4 vCPUs (Intel Xeon).", "The learned potential PET-OMat, screening and relaxations of candidate slabs, 5 runs (at most 128 atoms): from 1.9 min (1 face) to 11 min (14 faces) on 16 vCPUs (AMD EPYC), summing to 19 min.", "r²SCAN single point, 22 runs: from 9 s (16 atoms, 144 k-points) to 8.8 min (80 atoms, 66 k-points, cell with vacuum) on 16 vCPUs, summing to 45 min.", "r²SCAN single point, 4 runs: from 24 s (8 atoms, 360 k-points) to 91 s (40 atoms, 8 k-points, cell with vacuum) on 4 vCPUs (Intel Xeon), summing to 3.4 min.", "r²SCAN single point, 4 runs: from 26 s (8 atoms, 312 k-points) to 3.8 min (40 atoms, 24 k-points, cell with vacuum) on 4 vCPUs (Intel Xeon), summing to 6.5 min.", "r²SCAN single point (16 atoms, 990 k-points): 5 s on one H100 GPU.", "r²SCAN relaxation in a fixed cell (40 atoms, 15 k-points, cell with vacuum, 7 steps): 6.7 min on 4 vCPUs (AMD EPYC 7R43).", "r²SCAN relaxation in a fixed cell, 3 runs (15 k-points, cell with vacuum): from 1.8 min (48 atoms, 8 steps) to 3.2 min (80 atoms, 7 steps) on 16 vCPUs (Intel Xeon), summing to 6.8 min.", "r²SCAN single point with band energies, 2 runs (bands at 22 k-points, cell with vacuum): 88 s (80 atoms, 18 k-points) and 2.6 min (56 atoms, 24 k-points) on 16 vCPUs.", "r²SCAN single point with band energies, 2 runs (8 atoms, bands at 1 k-point): 9 s (128 k-points) and 11 s (6×6×6 k-mesh) on 4 vCPUs (Intel Xeon).", "HSE06 single point with band energies (8 atoms, 128 k-points, bands at 1 k-point): 27 s on 16 vCPUs (Intel Xeon).", "HSE06 single point, 2 runs (8 k-points, cell with vacuum): 60 s (40 atoms) and 2.1 min (48 atoms) on 16 vCPUs (AMD EPYC).", "Together these used 22 vCPU-hours and 5 s of an H100.", "These runs were for 7 cuts of its faces together."]}}